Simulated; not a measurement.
{"formula": "NbV4Cr5", "space_group": "P4/mmm", "property": "orbital make-up of the electronic states", "method": {"name": "r²SCAN, with Löwdin's projections of the states", "program": "our DFT code", "known_error": "In our tests on 61 crystals, our DFT code and VASP agreed within 0.05 eV on a centre and 1 point on a share nine times in ten, but another choice of orbitals often changes a share by 10 to 60% of itself, and typically moves a centre by 0.1 eV, or by 0.3 for an early metal's d and 0.7 for a metal's p."}, "notes": ["Our DFT code projects the states on free atoms' orbitals, made orthogonal by Löwdin's method, and our own script averages over energy, so counts and shares are approximate.", "A shell's centre is the mean energy of the middle 80% of its filled states, over all its element's atoms, and its marks are the means around their 10% and 90% points. Its count includes its share of the bonds, so a formally empty shell has one too.", "Energies are from the Fermi level, and states are counted down to −17 eV. A shell may have gaps between its marks, so its centre is a mean and needn't be a level. Weight in a distant band can pull a mark far out, and the centre too.", "Densities of states are of both spins, and are converged to about 5%, except beside narrow peaks and in dips. Those at the Fermi level are averaged over about 0.1 eV, so beside a steep edge they take in its tail.", "The rest of the states lies in shells that aren't named, such as most elements' outer s, or in no orbital, as between the atoms. Most metals' empty p shells aren't projected on, so their neighbours' counts and shares take in part of that weight.", "The remaining notes are on the crystal's structure and ground state.", "r²SCAN puts the magnetic metals Cr, Fe and Co too low in energy beside many of their compounds, so one that has been made can seem unstable, most of all where that element is among its competing phases.", "r²SCAN can give a metal moments that are too large, or that the real one lacks, and can choose the wrong order."], "caution": "The crystal's structure or ground state is in some doubt; see the notes after the results.", "values": {"filled_shells": {"Nb 4d": {"electrons_per_atom": 4.3, "centre_eV": -2.25, "lower_mark_eV": -3.8, "upper_mark_eV": -0.6}, "V 3d": {"electrons_per_atom": 3.9, "centre_eV": -1.51, "lower_mark_eV": -3.1, "upper_mark_eV": -0.3}, "Cr 3d": {"electrons_per_atom": 5.2, "centre_eV": -1.6, "lower_mark_eV": -3.1, "upper_mark_eV": -0.4}}, "states_at_the_fermi_level_per_eV_per_atom": 0.97, "mean_states_per_eV_per_atom_in_ranges_from_the_fermi_level": {"−1.5 to 0 eV": 1.67, "−0.3 to 0 eV": 1.24, "0 to 0.3 eV": 0.74, "0 to 1.5 eV": 0.5}, "shares_at_the_fermi_level_percent": {"V 3d": 41, "Cr 3d": 37, "Nb 4d": 5, "the rest": 16}, "states_at_the_fermi_level_per_eV_per_atom_of_its_element": {"Nb 4d": 0.52, "V 3d": 1.0, "Cr 3d": 0.73}}, "structure": {"cell": {"a": 2.983, "c": 14.936}, "sites": [["Nb", "1a", 0, 0, 0], ["V", "2g", 0, 0, 0.2058], ["V", "2g", 0, 0, 0.4028], ["Cr", "1d", 0.5, 0.5, 0.5], ["Cr", "2h", 0.5, 0.5, 0.1097], ["Cr", "2h", 0.5, 0.5, 0.3042]], "relaxed_in": "r²SCAN", "starting_structure": "a calculated one from the Alexandria database"}, "ground_state": {"method": "r²SCAN", "program": "our DFT code", "energy_above_hull_meV_per_atom": 84, "magnetic_order": "antiferromagnetic", "kind_of_order_is_decided_in_this_method": false}, "notes_on_the_results": {"notes": ["Within 1.5 eV of the Fermi level the density of states, per eV and atom and averaged over about 0.1 eV, is highest (2.02) at −0.95 eV. It stays above half of that from −2.08 to −0.03 eV, which reaches beyond those 1.5 eV. Within 1.5 eV of the Fermi level it is lowest (0.26) at +0.90 eV.", "The remaining notes are on the crystal's structure and ground state.", "The magnetic order is undecided, since the lowest states are too close to rank with confidence."]}, "run_times": {"this_property": ["Our DFT code, r²SCAN single point with density of states (20 atoms, 432 k-points, 1,452-point k-mesh for the density of states, spin-polarised): 4.5 min on 16 vCPUs (Intel Xeon)."]}}